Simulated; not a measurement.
{"formula": "ZrCuAu2Zn2", "space_group": "P-3m1", "property": "Mössbauer parameters", "of": {"nucleus": "197Au"}, "method": {"name": "r²SCAN", "program": "dft", "known_error": "Those of linear gold(I) were 11 to 38% too small, and those of square-planar gold(III) up to 1.9 mm/s off, most of all where the measured one is near zero."}, "notes": ["Spin–orbit coupling is left out, which can move the gradients at and beside Au. In our tests it moved some heavy elements' by next to nothing, and Bi's in Bi₂Se₃ by over half.", "The line was fitted to shifts from −1.47 to +2.45 mm/s, so one outside that range may be further off."], "structure": {"cell": {"a": 4.378, "c": 5.93}, "sites": [["Zr", "1a", 0, 0, 0], ["Cu", "1b", 0, 0, 0.5], ["Au", "2d", "1/3", "2/3", 0.2425], ["Zn", "2d", "1/3", "2/3", 0.6903]], "relaxed_in": "r²SCAN", "starting_structure": "a calculated one from the Alexandria database"}, "values": {"sites": {"Au": {"isomer_shift_mm_per_s": null, "quadrupole_splitting_mm_per_s": 1.85, "Vzz_1e21_V_per_m2": 17.4, "asymmetry": 0, "Vzz_axis": "along c (towards a neighbouring Zn)"}}}, "ground_state": {"method": "r²SCAN", "program": "dft", "energy_above_hull_meV_per_atom": 59, "magnetic_order": "none"}, "notes_on_the_results": {"notes": ["The parameters are for atoms at rest. Velocities are for the γ ray of 77.3 keV. The splitting has the sign of eQVzz, for the ground level's tabulated quadrupole moment Q of +547 mb (Stone, IAEA, INDC(NDS)-0833, 2021).", "At Au the isomer shift comes out as +5.27 mm/s.", "By Löwdin's projections in the DFT code, Au's d orbitals hold 9.66 electrons, and dxy + dx²−y² − (dxz + dyz)/2 − dz² is −0.03, with z along the axis of Vzz. These counts move charge from anions to cations, so they compare only between sites with like neighbours, and to about 0.03 electron. A positive imbalance makes Vzz more positive, but uneven p orbitals, which aren't counted, often outweigh it.", "The isomer shift is against a source in Pt, from the density at the nucleus by a straight line that is fitted to the measured shifts of 12 sites. It misses those by nearly a fifth of their range, so the shift isn't given as a value."]}, "run_times": {"this_property": ["r²SCAN single point with electric field gradients (6 atoms, 4,500 k-points): 43 s on 4 vCPUs (Intel Xeon).", "r²SCAN single point with electric field gradients on a coarser k-mesh as a check (6 atoms, 2,304 k-points): 48 s on 4 vCPUs (Intel Xeon).", "r²SCAN single point (6 atoms, 972 k-points): 19 s on 4 vCPUs (AMD EPYC).", "Together these used 7.3 vCPU-minutes."]}}